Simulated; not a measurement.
{"formula": "ZrNiZn2", "space_group": "F-43m", "property": "plasma frequency and Fermi velocity", "method": {"name": "r²SCAN", "program": "The DFT code and BoltzTraP2 26.3.1", "known_error": "In our tests on 28 metals, its plasma frequencies missed the measured ones by 13% in the median and were mostly too high, most of all in the magnets Fe and FeSn, at 1.7 and 2.6 times the measured."}, "notes": ["BoltzTraP2 interpolated the bands from 120 irreducible k-points. The sums over the Fermi surface are at 300 K, without spin–orbit coupling. The plasma frequency is Drude's, unscreened. All electrons are taken to have one mean free path λ, which isn't calculated. Correlations that make electrons heavier are left out."], "values": {"plasma_frequency_eV": 3.0, "rms_fermi_velocity_1e5_m_per_s": 3.63, "resistivity_times_mean_free_path_1e-16_ohm_m2": 21.4}, "structure": {"cell": {"a": 6.172}, "sites": [["Zr", "4a", 0, 0, 0], ["Ni", "4c", 0.25, 0.25, 0.25], ["Zn", "4b", 0.5, 0.5, 0.5], ["Zn", "4d", 0.75, 0.75, 0.75]], "relaxed_in": "r²SCAN", "starting_structure": "a calculated one from the Open Quantum Materials Database"}, "ground_state": {"method": "r²SCAN", "program": "dft", "energy_above_hull_meV_per_atom": 50, "magnetic_order": "none"}, "notes_on_the_results": {"notes": ["On their own k-mesh, these sums have 0.38 states per eV and atom at the Fermi level.", "The remaining notes are on the crystal's structure and ground state.", "Another structure of this formula, one from Alexandria in space group Cmcm, lies 26 meV per atom below the crystal."]}, "run_times": {"this_property": ["r²SCAN single point with band energies, 3 runs (4 atoms, 9×9×9 k-mesh): from 6 s (bands at 56 k-points) to 17 s (bands at 320 k-points) on 4 vCPUs (Intel Xeon), summing to 31 s.", "BoltzTraP2, band interpolation and Boltzmann transport, 2 runs (4 atoms, 3 bands): 4 s (56 irreducible k-points) and 4 s (120 irreducible k-points) on 4 vCPUs (AMD EPYC).", "Together these used 2.6 vCPU-minutes."]}}